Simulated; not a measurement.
{"formula": "NiAuBi", "space_group": "F-43m", "property": "orbital make-up of the electronic states", "method": {"name": "r²SCAN, with Löwdin's projections of the states", "program": "our DFT code", "known_error": "In our tests on 61 crystals, our DFT code and VASP agreed within 0.05 eV on a centre and 1 point on a share nine times in ten, but another choice of orbitals often changes a share by 10 to 60% of itself, and typically moves a centre by 0.1 eV, or by 0.3 for an early metal's d and 0.7 for a metal's p."}, "notes": ["Our DFT code projects the states on free atoms' orbitals, made orthogonal by Löwdin's method, and our own script averages over energy, so counts and shares are approximate.", "A shell's centre is the mean energy of the middle 80% of its filled states, over all its element's atoms, and its marks are the means around their 10% and 90% points. Its count includes its share of the bonds, so a formally empty shell has one too.", "Energies are from the Fermi level, and states are counted down to −12 eV, or −17 for Bi 6s and Bi 6p. A shell may have gaps between its marks, so its centre is a mean and needn't be a level. Weight in a distant band can pull a mark far out, and the centre too.", "Densities of states are of both spins, and are converged to about 5%, except beside narrow peaks and in dips. Those at the Fermi level are averaged over about 0.1 eV, so beside a steep edge they take in its tail.", "The rest of the states lies in shells that aren't named, such as most elements' outer s, or in no orbital, as between the atoms. Most metals' empty p shells aren't projected on, so their neighbours' counts and shares take in part of that weight.", "These states are calculated without spin–orbit coupling, which would split Au 5d and Bi 6p."], "structure": {"cell": {"a": 6.193}, "sites": [["Ni", "4a", 0, 0, 0], ["Au", "4c", 0.25, 0.25, 0.25], ["Bi", "4d", 0.75, 0.75, 0.75]], "relaxed_in": "r²SCAN", "starting_structure": "a calculated one from the Alexandria database"}, "values": {"filled_shells": {"Ni 3d": {"electrons_per_atom": 9.0, "centre_eV": -1.47, "lower_mark_eV": -3.3, "upper_mark_eV": -0.6}, "Au 5d": {"electrons_per_atom": 9.7, "centre_eV": -4.54, "lower_mark_eV": -5.4, "upper_mark_eV": -2.5}, "Bi 6s": {"electrons_per_atom": 1.9, "centre_eV": -11.19, "lower_mark_eV": -12.2, "upper_mark_eV": -4.5}, "Bi 6p": {"electrons_per_atom": 3.4, "centre_eV": -3.71, "lower_mark_eV": -6.3, "upper_mark_eV": -0.9}}, "states_at_the_fermi_level_per_eV_per_atom": 0.43, "mean_states_per_eV_per_atom_in_ranges_from_the_fermi_level": {"−1.5 to 0 eV": 1.59, "−0.3 to 0 eV": 0.51, "0 to 0.3 eV": 0.4, "0 to 1.5 eV": 0.38}, "shares_at_the_fermi_level_percent": {"Ni 3d": 42, "Bi 6p": 34, "Au 5d": 9, "Bi 6s": 2, "the rest": 14}, "states_at_the_fermi_level_per_eV_per_atom_of_its_element": {"Ni 3d": 0.54, "Au 5d": 0.11, "Bi 6s": 0.023, "Bi 6p": 0.44}}, "ground_state": {"method": "r²SCAN", "program": "our DFT code", "energy_above_hull_meV_per_atom": 68, "magnetic_order": "none"}, "notes_on_the_results": {"notes": ["Within 1.5 eV of the Fermi level the density of states, per eV and atom and averaged over about 0.1 eV, is highest (3.55) at −1.35 eV. It stays above half of that from −1.53 to −1.12 eV, which reaches beyond those 1.5 eV. Within 1.5 eV of the Fermi level it is lowest (0.37) at +1.25 eV."]}, "run_times": {"this_property": ["Our DFT code, r²SCAN single point with density of states (3 atoms, 10×10×10 k-mesh, 18×18×18 k-mesh for the density of states): 15 s on 4 vCPUs (AMD EPYC)."]}}